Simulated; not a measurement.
{"formula": "C5H9NO5Rh", "space_group": "P-1", "property": "effective masses", "method": {"name": "r²SCAN+rVV10 without spin–orbit coupling or phonons, as the bare bands' conductivity masses, averaged over each edge's carriers at 300 K", "program": "The DFT code and BoltzTraP2 26.3.1"}, "notes": ["A carrier's mass is the harmonic mean over directions.", "The distance to the next band is the least at one k-point, among the states within 0.1 eV of the edge.", "A density-of-states mass gives the effective density of states at 300 K, and can lie under the conductivity mass where a band isn't parabolic.", "Values are capped at 50 mₑ. A heavier mass is only rough, and the interpolation's noise can make it far too light.", "Coordinates of k are in the reciprocal axes of the conventional cell.", "The remaining notes are on the crystal's structure and ground state.", "In a crystal of molecules, the gap in r²SCAN+rVV10 was typically 35 to 45% narrower than by G₀W₀ in our tests."], "caution": "Some of these results are doubtful; see the notes after them.", "structure": {"cell": {"a": 6.418, "b": 7.065, "c": 9.641, "alpha": 97.08, "beta": 97.9, "gamma": 112.32}, "sites": [["N", "2i", 0.1837, 0.2361, 0.4795], ["H", "2i", 0.0689, 0.7576, 0.4073], ["H", "2i", 0.0327, 0.6391, 0.1444], ["H", "2i", 0.1068, 0.1224, 0.2648], ["H", "2i", 0.1943, 0.2639, 0.6978], ["H", "2i", 0.1801, 0.4801, 0.6275], ["H", "2i", 0.2872, 0.414, 0.0636], ["H", "2i", 0.4111, 0.1108, 0.5618], ["H", "2i", 0.4413, 0.1819, 0.3919], ["H", "2i", 0.4586, 0.6236, 0.4503], ["Rh", "2i", 0.3809, 0.9376, 0.883], ["C", "2i", 0.0413, 0.1776, 0.3537], ["C", "2i", 0.1179, 0.3103, 0.6071], ["C", "2i", 0.1718, 0.7478, 0.1026], ["C", "2i", 0.3493, 0.2902, 0.0453], ["C", "2i", 0.4073, 0.225, 0.4961], ["O", "2i", 0.1324, 0.7413, 0.9696], ["O", "2i", 0.1529, 0.8183, 0.6639], ["O", "2i", 0.2678, 0.1682, 0.9256], ["O", "2i", 0.3535, 0.8627, 0.1919], ["O", "2i", 0.4933, 0.286, 0.1469]], "relaxed_in": "r²SCAN+rVV10", "starting_structure": "a measured one from the Crystallography Open Database"}, "values": {"electron_mass_mₑ": 19, "electron_masses_by_direction_mₑ": {"at 13° from the normal to the bc plane": 8.1, "at 6° from b": 31, "normal to the ab plane": "over 50"}, "electron_density_of_states_mass_mₑ": 12, "effective_density_of_conduction_states_at_300_K_per_cm3": 1e+21, "conduction_bottom_at": "zone-boundary point k = (0, 0.5, −0.5)", "distance_to_the_next_conduction_band_eV": 0.08, "hole_mass_mₑ": "over 50", "hole_masses_by_direction_mₑ": {"at 15° from [101]": 48, "at 5° from b": "over 50", "at 26° from [10−1]": "over 50"}, "hole_density_of_states_mass_mₑ": 27, "effective_density_of_valence_states_at_300_K_per_cm3": 3.5e+21, "valence_top_at": "zone-boundary point k = (0.5, 0, 0)", "distance_to_the_next_valence_band_eV": 0.03}, "ground_state": {"method": "r²SCAN+rVV10", "program": "dft", "energy_above_hull_meV_per_atom": 201, "magnetic_order": "none"}, "notes_on_the_results": {"notes": ["Electrons, whose edge lies at the zone-boundary point k = (0, 0.5, −0.5): 8.08 mₑ at 13° from the normal to the bc plane, 30.7 at 6° from b and 1300 normal to the ab plane, with a harmonic mean of 19.1. Their density-of-states mass, with all bands and valleys, is 11.8 mₑ. At the edge's own wavevector, the next band lies 0.23 eV higher. Among the states within 0.1 eV of the edge, that vertical distance falls to about 0.08 eV.", "The valence band comes within 0.02 eV of its top at the zone-boundary point k = (0, 0.5, −0.5) too.", "Holes, whose edge lies at the zone-boundary point k = (0.5, 0, 0): 47.7 mₑ at 15° from [101], 370 at 5° from b and 730 at 26° from [10−1], with a harmonic mean of 120. Their band comes within 0.02 eV of that edge at the zone-boundary point k = (0, 0.5, −0.5), where the gap counts as direct. Their density-of-states mass, with all bands and valleys, is 27.1 mₑ. At the edge's own wavevector, the next band lies 0.05 eV lower. Among the states within 0.1 eV of the edge, that vertical distance falls to about 0.03 eV.", "HSE06 puts the conduction bottom at zone-boundary point k = (0.5, 0, 0), so the electrons' masses may differ from these.", "The gap of these bands, 2.31 eV, is well under HSE06's with spin–orbit coupling, 3.88, so their edges may be other states than the real ones, or have other shapes."], "on_the_method": {"known_error": "We have no test on crystals of molecules or on bands as narrow as its electrons' and holes', whose masses depend strongly on the functional, and whose real carriers often hop as small polarons."}}, "run_times": {"this_property": ["r²SCAN+rVV10 single point with band energies, 5 runs (42 atoms, 24 k-points): from 7 s (bands at 1 k-point) to 29 s (bands at 320 k-points) on 16 vCPUs (Intel Xeon), summing to 94 s.", "BoltzTraP2, band interpolation and Boltzmann transport (42 atoms, 6 bands, 170 irreducible k-points): 5 s on 4 vCPUs (Intel Xeon).", "Together these used 25 vCPU-minutes."]}}